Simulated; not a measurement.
{"formula": "SeS2", "space_group": "C2", "property": "spin–orbit splittings at the band edges", "method": {"name": "r²SCAN with spin–orbit coupling", "program": "dft", "known_error": "In our tests on 11 semiconductors with no atom heavier than tellurium, r²SCAN's split-off energies were typically 5% under the measured ones (in Carrier and Wei, arXiv:cond-mat/0403409), while its gaps are usually too narrow, and its spin splittings have had only one test against measurement (Sakano et al., arXiv:1205.3005)."}, "notes": ["The bands, and so the gap, were made self-consistent with spin–orbit coupling, with no atom moved.", "Coordinates of k are in the reciprocal axes of the conventional cell.", "The remaining notes are on the crystal's structure and ground state.", "Another structure of this formula, one from Alexandria in space group P1, lies 19 meV per atom below the crystal.", "The gap in r²SCAN+rVV10 is typically 20 to 30% too narrow, by our tests."], "values": {"r²SCAN_gap_without_the_coupling_eV": 1.49, "r²SCAN_gap_with_the_coupling_eV": 1.42, "valence_top_at": "near k = (0.44, 0, −0.69)", "conduction_bottom_at": "near k = (0.39, 0.27, −0.55)", "valence_spin_splitting_meV": 120, "conduction_spin_splitting_meV": 35}, "structure": {"cell": {"a": 5.325, "b": 7.829, "c": 4.545, "beta": 121.3}, "sites": [["Se", "2a", 0, 0, 0], ["S", "4c", 0.1609, 0.8219, 0.4402]], "relaxed_in": "r²SCAN+rVV10", "starting_structure": "a calculated one from the Alexandria database"}, "ground_state": {"method": "r²SCAN+rVV10", "program": "dft", "energy_above_hull_meV_per_atom": 65, "magnetic_order": "none"}, "notes_on_the_results": {"notes": ["Without the coupling, neither edge is a threefold level that lies clear of the other bands, so no split-off energy is given.", "Spins at the valence edge: the band's two branches lie 124 meV apart, with their spins roughly along [1 0 3]. The edge is a valley away from the k-points at which time reversal makes them meet, so it has no linear coefficient. Of such points the band comes nearest to the edge at the zone-boundary point k = (0, 1, 0.5), 337 meV lower, near which its branches part by 2αk, with α of 1.38 eV Å roughly along [0 0 1] and next to nothing across it.", "Spins at the conduction edge: the band's two branches lie 35 meV apart. The edge is a valley away from the k-points at which time reversal makes them meet, so it has no linear coefficient. Of such points the band comes nearest to the edge at the zone-boundary point k = (0.5, 0.5, −0.5), 15 meV higher, near which its branches part by 2αk, with α of 0.27 eV Å roughly along [1 −1 −3] and next to nothing across it."]}, "run_times": {"this_property": ["r²SCAN single point, 2 runs (3 atoms): 5 s (105 k-points) and 11 s (8×8×8 k-mesh) on 4 vCPUs (AMD EPYC).", "r²SCAN single point with band energies, 4 runs (3 atoms, 105 k-points): from 7 s (bands at 17 k-points) to 15 s (bands at 242 k-points) on 4 vCPUs (AMD EPYC), summing to 37 s.", "r²SCAN+SOC single point with band energies (3 atoms, 105 k-points, with a search for the band edges over many further k-points): 26 s on 4 vCPUs (AMD EPYC).", "Together these used 5.3 vCPU-minutes."]}}